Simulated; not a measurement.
{"series": "XPS lines: Cl on the dangling bonds in a stack of SiO₂ on Si(001)", "what_changes": "the site. The atom with the hole differs too, as each member says", "about": "These values are gathered from the members' own records, and the series may have further members that aren't given here. A pair of members is compared in the methods that have both. The methods disagree on it if two put it in opposite orders, each by more than any stated margin, and it's otherwise too close to tell if one is within that margin. Signs are counted likewise. A percentage is null where the mean size is within the margin. Agreement between methods doesn't show that they're right.", "quantities": [{"quantity": "the added atom's Cl 2p₃/₂ binding energy from the valence edge of Si, in eV, with the defect in charge 0", "methods_and_checks": ["XPS binding energies by ΔSCF in VASP 6.6.1, with plane waves to 420 eV and PAW potentials, in the screened hybrid HSE06, the meta-GGA r²SCAN and the GGA PBEsol, each self-consistent. A binding energy is the total energy with one core electron taken from one atom, less the ground state's, with the atoms held. The valence electrons relax about the hole. The hole is spherical and has no spin, and the other core electrons are frozen, so there are no multiplets, spin–orbit splittings, satellites or widths. The structures were relaxed beforehand in our DFT code's HSE06. The runs have the one k-point (¼, ¼, ¼). The electron leaves the cell, and the hole's periodic images are removed by this study's own solution of Komsa and Pasquarello's model, with the layers' calculated optical permittivities. That leaves a lone hole at its nearest interface, with the thick layer on each side going on for ever, and with any layer of under 8.5 Å between them as it is. No layer has free carriers. The defect has the lowest form that a search found near its site, from starts that were built by rule or proposed by learned potentials. It's named as it was built, and its bonds show what it became. Only a few of the added and near atoms have a hole. Most near ones were picked for a bond to an added atom or for the largest change of their potential in our DFT code, so they aren't typical. Each charge has the spin that a search for lower electronic states found in our DFT code, and keeps it with the hole. Of the charges that stayed at the defect, those given are up to three that HSE06 has lowest as the Fermi level crosses the gap of Si, with the one at its top, and the neutral one of a bare O vacancy. None under −4 was tried, and those over +4 only for some impurities and added protons. The defect's own images are removed by that model too, with static permittivities, and its cell is lined up with the clean stack at the far atoms. Each binding energy is calculated as a difference from the same line in a gas, and put on an absolute scale by the measured Cl 2p₃/₂ at 207.22 eV in HCl (as given in Jolly, Lawrence Berkeley Laboratory report LBL-2565, 1974, on an old scale that is probably about 0.2 eV low). A shift uses no measured value. The valence edge of Si is its bulk's, at the layer's middle in the clean stack, in each functional's own bands, and a crystal's includes spin–orbit coupling. Its distance from this cell's last filled level is our DFT code's, with r²SCAN's for PBEsol. A measurement from the Fermi level is higher by that level's height over the edge. Against measurements, this study's HSE06 values (r²SCAN's at metals) were off on average by 0.32 eV (28.4%) in 55 shifts of atoms at interfaces or defects (with the right sign in 50 of the 51 of 0.3 eV or more), 0.33 eV (12.1%) in 16 shifts between layers (with the right sign in 16 of the 16 of 0.3 eV or more) and 0.42 eV (42% of a typical shift of 1 eV) in 38 lines counted from another element's or from a metal's Fermi level. Our marks are 25% with nine right signs in ten for each of the first two groups, and 0.5 eV for the third. By those, the first misses. Without GeO₂'s values, whose miss led us to change Ge's PAW file, the first group was 0.29 eV (26.6%) off, and the first misses. 49 more measured values have no calculated one. A measured peak's assignment to a bonding is itself often inferred, and some were measured on another shell, as Ga's and Ge's 3d. As a test of the frozen core, HSE06's shifts between gas molecules were set against all-electron ΔSCF in PySCF: Cl 2p was, on average over 2 shifts, 0.04 eV (4%) too large. Each value is one atom's, in one small model, and atoms of one bonding differ by a few tenths of an eV in a glass. The core is frozen but for the hole."], "members": [{"member": "a dangling bond on Si, backed by three O, with Cl (built at H139), 2.9 Å into the amorphous SiO₂ from interface 1: Cl259, added, with bonds to one Si", "HSE06": 199.76, "r²SCAN": 200.05, "PBEsol": 200.19}, {"member": "a dangling bond on Si, backed by three Si (a model of the Pb1 centre), with Cl (built at H136), at interface 2: Cl259, added, with bonds to one Si", "HSE06": 198.4, "r²SCAN": 198.69, "PBEsol": 198.82}], "agreement": {"margin": 0.1, "all methods": {"on_each_member's_sign": {"agree": 2, "disagree": 0}, "on_each_pair's_order": {"agree": 1, "disagree": 0}}, "r²SCAN against HSE06": {"on_each_member's_sign": {"agree": 2, "disagree": 0}, "on_each_pair's_order": {"agree": 1, "disagree": 0}, "mean_difference": 0.29, "mean_absolute_difference_as_percent_of_the_mean_size": 0.1, "mean_absolute_difference_in_changes_between_members_as_percent_of_their_mean_size": 0.0}, "PBEsol against HSE06": {"on_each_member's_sign": {"agree": 2, "disagree": 0}, "on_each_pair's_order": {"agree": 1, "disagree": 0}, "mean_difference": 0.425, "mean_absolute_difference_as_percent_of_the_mean_size": 0.2, "mean_absolute_difference_in_changes_between_members_as_percent_of_their_mean_size": 0.7}}}, {"quantity": "the change that the defect makes in an atom's O 1s binding energy, in eV, with the defect in charge 0", "methods_and_checks": ["XPS binding energies by ΔSCF in VASP 6.6.1, with plane waves to 420 eV and PAW potentials, in the screened hybrid HSE06, the meta-GGA r²SCAN and the GGA PBEsol, each self-consistent. A binding energy is the total energy with one core electron taken from one atom, less the ground state's, with the atoms held. The valence electrons relax about the hole. The hole is spherical and has no spin, and the other core electrons are frozen, so there are no multiplets, spin–orbit splittings, satellites or widths. The structures were relaxed beforehand in our DFT code's HSE06. The runs have the one k-point (¼, ¼, ¼). The electron leaves the cell, and the hole's periodic images are removed by this study's own solution of Komsa and Pasquarello's model, with the layers' calculated optical permittivities. That leaves a lone hole at its nearest interface, with the thick layer on each side going on for ever, and with any layer of under 8.5 Å between them as it is. No layer has free carriers. The defect has the lowest form that a search found near its site, from starts that were built by rule or proposed by learned potentials. It's named as it was built, and its bonds show what it became. Only a few of the added and near atoms have a hole. Most near ones were picked for a bond to an added atom or for the largest change of their potential in our DFT code, so they aren't typical. Each charge has the spin that a search for lower electronic states found in our DFT code, and keeps it with the hole. Of the charges that stayed at the defect, those given are up to three that HSE06 has lowest as the Fermi level crosses the gap of Si, with the one at its top, and the neutral one of a bare O vacancy. None under −4 was tried, and those over +4 only for some impurities and added protons. The defect's own images are removed by that model too, with static permittivities, and its cell is lined up with the clean stack at the far atoms. Each binding energy is calculated as a difference from the same line in a gas, and put on an absolute scale by the measured O 1s at 539.9 eV in H₂O (as given in Huang, J. Chem. Theory Comput., 20, 7990, 2024). A shift uses no measured value. The valence edge of Si is its bulk's, at the layer's middle in the clean stack, in each functional's own bands, and a crystal's includes spin–orbit coupling. Its distance from this cell's last filled level is our DFT code's, with r²SCAN's for PBEsol. A measurement from the Fermi level is higher by that level's height over the edge. Against measurements, this study's HSE06 values (r²SCAN's at metals) were off on average by 0.32 eV (28.4%) in 55 shifts of atoms at interfaces or defects (with the right sign in 50 of the 51 of 0.3 eV or more), 0.33 eV (12.1%) in 16 shifts between layers (with the right sign in 16 of the 16 of 0.3 eV or more) and 0.42 eV (42% of a typical shift of 1 eV) in 38 lines counted from another element's or from a metal's Fermi level. Our marks are 25% with nine right signs in ten for each of the first two groups, and 0.5 eV for the third. By those, the first misses. Without GeO₂'s values, whose miss led us to change Ge's PAW file, the first group was 0.29 eV (26.6%) off, and the first misses. 49 more measured values have no calculated one. A measured peak's assignment to a bonding is itself often inferred, and some were measured on another shell, as Ga's and Ge's 3d. Of the shifts in the first two groups, O's 12 were 0.50 eV (32.1%) off. As a test of the frozen core, HSE06's shifts between gas molecules were set against all-electron ΔSCF in PySCF: O 1s was, on average over 15 shifts, 0.02 eV (1%) off. Each value is one atom's, in one small model, and atoms of one bonding differ by a few tenths of an eV in a glass. The core is frozen but for the hole."], "members": [{"member": "a dangling bond on Si, backed by three O, with Cl (built at H139), 2.9 Å into the amorphous SiO₂ from interface 1: O176, 2.2 Å from the defect's centre, with bonds to two Si", "HSE06": 0.32, "r²SCAN": 0.32, "PBEsol": 0.3}, {"member": "a dangling bond on Si, backed by three Si (a model of the Pb1 centre), with Cl (built at H136), at interface 2: O215, 3.8 Å from the defect's centre, with bonds to two Si", "HSE06": -0.15, "r²SCAN": -0.14, "PBEsol": -0.14}], "agreement": {"margin": 0.1, "all methods": {"on_each_member's_sign": {"agree": 2, "disagree": 0}, "on_each_pair's_order": {"agree": 1, "disagree": 0}}, "r²SCAN against HSE06": {"on_each_member's_sign": {"agree": 2, "disagree": 0}, "on_each_pair's_order": {"agree": 1, "disagree": 0}, "mean_difference": 0.005, "mean_absolute_difference_as_percent_of_the_mean_size": 2.1, "mean_absolute_difference_in_changes_between_members_as_percent_of_their_mean_size": 2.1}, "PBEsol against HSE06": {"on_each_member's_sign": {"agree": 2, "disagree": 0}, "on_each_pair's_order": {"agree": 1, "disagree": 0}, "mean_difference": -0.005, "mean_absolute_difference_as_percent_of_the_mean_size": 6.4, "mean_absolute_difference_in_changes_between_members_as_percent_of_their_mean_size": 6.4}}}, {"quantity": "the change that the defect makes in an atom's Si 2p binding energy, in eV, with the defect in charge 0", "methods_and_checks": ["XPS binding energies by ΔSCF in VASP 6.6.1, with plane waves to 420 eV and PAW potentials, in the screened hybrid HSE06, the meta-GGA r²SCAN and the GGA PBEsol, each self-consistent. A binding energy is the total energy with one core electron taken from one atom, less the ground state's, with the atoms held. The valence electrons relax about the hole. The hole is spherical and has no spin, and the other core electrons are frozen, so there are no multiplets, spin–orbit splittings, satellites or widths. The structures were relaxed beforehand in our DFT code's HSE06. The runs have the one k-point (¼, ¼, ¼). The electron leaves the cell, and the hole's periodic images are removed by this study's own solution of Komsa and Pasquarello's model, with the layers' calculated optical permittivities. That leaves a lone hole at its nearest interface, with the thick layer on each side going on for ever, and with any layer of under 8.5 Å between them as it is. No layer has free carriers. The defect has the lowest form that a search found near its site, from starts that were built by rule or proposed by learned potentials. It's named as it was built, and its bonds show what it became. Only a few of the added and near atoms have a hole. Most near ones were picked for a bond to an added atom or for the largest change of their potential in our DFT code, so they aren't typical. Each charge has the spin that a search for lower electronic states found in our DFT code, and keeps it with the hole. Of the charges that stayed at the defect, those given are up to three that HSE06 has lowest as the Fermi level crosses the gap of Si, with the one at its top, and the neutral one of a bare O vacancy. None under −4 was tried, and those over +4 only for some impurities and added protons. The defect's own images are removed by that model too, with static permittivities, and its cell is lined up with the clean stack at the far atoms. Each binding energy is calculated as a difference from the same line in a gas, and put on an absolute scale by the measured Si 2p at 107.3 eV in SiH₄ (as given in Ozaki, arXiv:1607.05544, 2016). A shift uses no measured value. The valence edge of Si is its bulk's, at the layer's middle in the clean stack, in each functional's own bands, and a crystal's includes spin–orbit coupling. Its distance from this cell's last filled level is our DFT code's, with r²SCAN's for PBEsol. A measurement from the Fermi level is higher by that level's height over the edge. Against measurements, this study's HSE06 values (r²SCAN's at metals) were off on average by 0.32 eV (28.4%) in 55 shifts of atoms at interfaces or defects (with the right sign in 50 of the 51 of 0.3 eV or more), 0.33 eV (12.1%) in 16 shifts between layers (with the right sign in 16 of the 16 of 0.3 eV or more) and 0.42 eV (42% of a typical shift of 1 eV) in 38 lines counted from another element's or from a metal's Fermi level. Our marks are 25% with nine right signs in ten for each of the first two groups, and 0.5 eV for the third. By those, the first misses. Without GeO₂'s values, whose miss led us to change Ge's PAW file, the first group was 0.29 eV (26.6%) off, and the first misses. 49 more measured values have no calculated one. A measured peak's assignment to a bonding is itself often inferred, and some were measured on another shell, as Ga's and Ge's 3d. Of the shifts in the first two groups, Si's 36 were 0.20 eV (10.8%) off. As a test of the frozen core, HSE06's shifts between gas molecules were set against all-electron ΔSCF in PySCF: Si 2p was, on average over 5 shifts, 0.26 eV (12%) too large. Each value is one atom's, in one small model, and atoms of one bonding differ by a few tenths of an eV in a glass. The core is frozen but for the hole."], "members": [{"member": "a dangling bond on Si, backed by three O, with Cl (built at H139), 2.9 Å into the amorphous SiO₂ from interface 1: Si138, bonded to the added Cl, with bonds to three O and one Cl", "HSE06": 0.87, "r²SCAN": 0.86, "PBEsol": 0.79}, {"member": "a dangling bond on Si, backed by three Si (a model of the Pb1 centre), with Cl (built at H136), at interface 2: Si7, bonded to the added Cl, with bonds to three Si and one Cl", "HSE06": 0.7, "r²SCAN": 0.68, "PBEsol": 0.64}], "agreement": {"margin": 0.1, "all methods": {"on_each_member's_sign": {"agree": 2, "disagree": 0}, "on_each_pair's_order": {"agree": 1, "disagree": 0}}, "r²SCAN against HSE06": {"on_each_member's_sign": {"agree": 2, "disagree": 0}, "on_each_pair's_order": {"agree": 1, "disagree": 0}, "mean_difference": -0.015, "mean_absolute_difference_as_percent_of_the_mean_size": 1.9, "mean_absolute_difference_in_changes_between_members_as_percent_of_their_mean_size": 5.9}, "PBEsol against HSE06": {"on_each_member's_sign": {"agree": 2, "disagree": 0}, "on_each_pair's_order": {"agree": 1, "disagree": 0}, "mean_difference": -0.07, "mean_absolute_difference_as_percent_of_the_mean_size": 8.9, "mean_absolute_difference_in_changes_between_members_as_percent_of_their_mean_size": 11.8}}}]}